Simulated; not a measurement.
{"formula": "MnNi3", "space_group": "Cmmm", "property": "electric field gradients and quadrupole couplings", "method": {"name": "r²SCAN", "program": "our DFT code", "known_error": "In our tests on 74 crystals, none a known magnet or with a U, 83 quadrupole couplings lay typically 10% from the measured ones, but small ones can be far off, and in four salts with nearly degenerate d orbitals Fe's Mössbauer splittings were mostly 1.6 to 3 times too large."}, "notes": ["The gradients are for atoms at rest. Vzz is the tensor's principal value of largest size. A coupling is the size of eQVzz/h, for the isotope's tabulated quadrupole moment Q (Stone, IAEA, INDC(NDS)-0833, 2021). A site's number counts its element's sites in the structure's order.", "The gradients are those of the magnetic state, whose order, uneven filling of the orbitals or slight distortion can give a site a gradient or an asymmetry that the structure's symmetry forbids. Where it makes a site's atoms differ, the largest is given. An NQR line leaves out the hyperfine field of that order, which would split it.", "The remaining notes are on the crystal's structure and ground state.", "r²SCAN can give a metal moments that are too large, or that the real one lacks, and can choose the wrong order."], "caution": "Some of these results are doubtful; see the notes after them.", "values": {"sites": {"Mn": {"Vzz_1e21_V_per_m2": 0.37, "asymmetry": 0.38, "Vzz_axis": "along a (towards a neighbouring Ni)", "isotope": "55Mn", "quadrupole_coupling_size_MHz": 2.93, "highest_NQR_line_MHz": 0.854}, "Ni1": {"Vzz_1e21_V_per_m2": 2.15, "asymmetry": 0.2, "isotope": "61Ni", "quadrupole_coupling_size_MHz": 8.41, "highest_NQR_line_MHz": 4.23}, "Ni2": {"Vzz_1e21_V_per_m2": -1.63, "asymmetry": 0.35, "isotope": "61Ni", "quadrupole_coupling_size_MHz": 6.37, "highest_NQR_line_MHz": 3.25}}}, "structure": {"cell": {"a": 5.053, "b": 6.897, "c": 2.586}, "sites": [["Mn", "2a", 0, 0, 0], ["Ni", "2b", 0.5, 0, 0], ["Ni", "4f", 0.25, 0.25, 0.5]], "relaxed_in": "r²SCAN", "starting_structure": "a calculated one from the Alexandria database"}, "ground_state": {"method": "r²SCAN", "program": "our DFT code", "energy_above_hull_meV_per_atom": 92, "magnetic_order": "ferromagnetic"}, "notes_on_the_results": {"notes": ["By Löwdin's projections, Mn's d orbitals hold 5.73 electrons, and dxy + dx²−y² − (dxz + dyz)/2 − dz² is +0.03, with z along the axis of Vzz. These counts move charge from anions to cations, so they compare only between sites with like neighbours, and to about 0.03 electron. A positive imbalance makes Vzz more positive, but uneven p orbitals, which aren't counted, often outweigh it.", "The gradient at Ni1 and Ni2 is less sure than the known error says. In our repeats of gradients over 0.3 × 10²¹ V/m² that passed our other checks, our DFT code's and VASP's sizes differed by over a quarter at 17 of 48 sites of Ni and 12 of 44 of Ir, against 4% of all others.", "At Ni1 and Ni2, a coarser mesh of k-points may change the gradient by up to a quarter, or by 0.04 × 10²¹ V/m² where it is small.", "The remaining notes are on the crystal's structure and ground state.", "The crystal lies 92 meV per atom above another structure of this formula, a measured one (COD 1523338) in space group Pm-3m."]}, "run_times": {"this_property": ["Our DFT code, r²SCAN single point with electric field gradients, 2 runs (4 atoms, spin-polarised): 67 s (8,704 k-points) and 6.0 min (22,264 k-points) on 16 vCPUs (Intel Xeon).", "Our DFT code, r²SCAN single point (4 atoms, 4,394 k-points, spin-polarised): 82 s on 16 vCPUs (Intel Xeon).", "Together these used 2.3 vCPU-hours."]}}